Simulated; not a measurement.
{"formula": "Ba2SeS6", "space_group": "P-1", "property": "effective masses", "method": {"name": "r²SCAN+rVV10 without spin–orbit coupling or phonons, as the bare bands' conductivity masses, averaged over each edge's carriers at 300 K", "program": "The DFT code and BoltzTraP2 26.3.1", "known_error": "In our tests against HSE06 with spin–orbit coupling, r²SCAN's mean masses were 8% off for the electrons of 12 semiconductors and 13% off for the holes of nine, which were mostly too light."}, "notes": ["A carrier's mass is the harmonic mean over directions.", "The distance to the next band is the least at one k-point, among the states within 0.1 eV of the edge.", "Coordinates of k are in the reciprocal axes of the conventional cell.", "The remaining notes are on the crystal's structure and ground state.", "The gap in r²SCAN+rVV10 is typically 20 to 30% too narrow, by our tests."], "structure": {"cell": {"a": 6.223, "b": 8.821, "c": 9.433, "alpha": 76.45, "beta": 87.3, "gamma": 80.09}, "sites": [["Ba", "2i", 0.2417, 0.2675, 0.0416], ["Ba", "2i", 0.2467, 0.7614, 0.5651], ["Se", "2i", 0.3657, 0.8537, 0.1842], ["S", "2i", 0.0192, 0.5, 0.2444], ["S", "2i", 0.1949, 0.8667, 0.9771], ["S", "2i", 0.2428, 0.2635, 0.5337], ["S", "2i", 0.2654, 0.1131, 0.3908], ["S", "2i", 0.2657, 0.4841, 0.3862], ["S", "2i", 0.2954, 0.6598, 0.905]], "relaxed_in": "r²SCAN+rVV10", "starting_structure": "a calculated one from the Alexandria database"}, "values": {"electron_mass_mₑ": 1.2, "electron_masses_by_direction_mₑ": {"at 12° from [101]": 0.53, "at 12° from [1−10]": 2.3, "at 3° from [11−1]": 3.5}, "electron_density_of_states_mass_mₑ": 2.6, "effective_density_of_conduction_states_at_300_K_per_cm3": 1.1e+20, "conduction_bottom_at": "near k = (0.36, 0.01, −0.24)", "distance_to_the_next_conduction_band_eV": 0.04, "hole_mass_mₑ": 2.1, "hole_masses_by_direction_mₑ": {"along c": 1.2, "at 14° from [110]": 1.9, "at 13° from [1−10]": 16}, "hole_density_of_states_mass_mₑ": 2.7, "effective_density_of_valence_states_at_300_K_per_cm3": 1.1e+20, "valence_top_at": "zone-boundary point k = (0.5, 0.5, 0)", "distance_to_the_next_valence_band_eV": 0.28}, "ground_state": {"method": "r²SCAN+rVV10", "program": "dft", "energy_above_hull_meV_per_atom": 109, "magnetic_order": "none"}, "run_times": {"this_property": ["r²SCAN+rVV10 single point with band energies, 7 runs (18 atoms, 24 k-points): from 6 s (bands at 14 k-points) to 49 s (bands at 320 k-points) on 16 vCPUs (AMD EPYC), summing to 2.6 min.", "BoltzTraP2, band interpolation and Boltzmann transport (18 atoms, 5 bands, 586 irreducible k-points): 25 s on 4 vCPUs (AMD EPYC).", "Together these used 44 vCPU-minutes."]}}